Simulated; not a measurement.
{"formula": "K2CdSiO4", "space_group": "Pca2_1", "property": "band gap", "method": {"name": "HSE06, without phonons or spin–orbit coupling, but for the values that name the coupling", "program": "dft", "known_error": "In our tests on crystals other than halides to which it gave 4 to 6 eV, HSE06 missed 14 measured band gaps by 0.4 eV on average, nearly always too narrow, and 28 edges of absorption by as much, either way."}, "notes": ["Coordinates of k are in the reciprocal axes of the conventional cell."], "values": {"band_gap_eV": 4.41, "gap_type": "indirect", "valence_top_at": "zone-boundary point k = (0, 0.5, 0)", "conduction_bottom_at": "Γ", "least_direct_gap_eV": 4.49, "least_direct_gap_at": "Γ", "band_gap_with_spin_orbit_eV": 4.41}, "structure": {"cell": {"a": 11.236, "b": 5.611, "c": 15.979}, "sites": [["K", "4a", 0.0089, 0.0162, 0], ["K", "4a", 0.0145, 0.5009, 0.3814], ["K", "4a", 0.2345, 0.5591, 0.7562], ["K", "4a", 0.2417, 0.0433, 0.6219], ["Cd", "4a", 0.0123, 0.5151, 0.1301], ["Cd", "4a", 0.243, 0.0413, 0.8776], ["Si", "4a", 0.0105, 0.0255, 0.251], ["Si", "4a", 0.233, 0.5195, 0.5093], ["O", "4a", -0.0068, 0.2649, 0.742], ["O", "4a", 0.0292, 0.8533, 0.6615], ["O", "4a", 0.0786, 0.8934, 0.8272], ["O", "4a", 0.1104, 0.3723, 0.5321], ["O", "4a", 0.1452, 0.1262, 0.2726], ["O", "4a", 0.184, 0.3454, 0.9509], ["O", "4a", 0.194, 0.7638, 0.4605], ["O", "4a", 0.1963, 0.5832, 0.0959]], "relaxed_in": "r²SCAN", "starting_structure": "a calculated one from the Materials Project"}, "ground_state": {"method": "r²SCAN", "program": "dft", "energy_above_hull_meV_per_atom": 1, "band_gap_eV": 3.33, "magnetic_order": "none"}, "notes_on_the_results": {"notes": ["Spin–orbit coupling doesn't change the gap in r²SCAN on this structure, and so is taken not to change HSE06's."]}, "run_times": {"this_property": ["HSE06 single point with band energies (64 atoms, 6 k-points, bands at 6 k-points): 64 s on 32 vCPUs (AMD EPYC).", "r²SCAN+SOC single point with band energies (64 atoms, 8 k-points, with a search for the band edges over many further k-points): 8.1 min on 16 vCPUs (AMD EPYC).", "Together these used 2.7 vCPU-hours.", "Of these, the runs added for a study of the band edges with spin–orbit coupling (methods run: r²SCAN+SOC) used 2.1 vCPU-hours.", "A calculation may also rest on runs that weren't added for it."]}}